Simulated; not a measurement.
{"formula": "Y3RuBi", "space_group": "P2_1/m", "property": "Mössbauer parameters", "of": {"nucleus": "99Ru"}, "method": {"name": "r²SCAN+rVV10", "program": "dft", "known_error": "In our tests its isomer shifts missed 11 measured ones by 0.06 mm/s on average, of a range of 1.9."}, "notes": ["The parameters are for atoms at rest. Velocities are for the γ ray of 89.4 keV. The coupling is eQVzz, for the excited level's tabulated quadrupole moment Q of +231 mb (Stone, IAEA, INDC(NDS)-0833, 2021).", "The hyperfine field rests on the calculated magnetic order, leaves out its orbital and dipolar parts, which can be as large, and isn't given as a value. In our tests on two oxides, with parallel spins, it was 0.9 and 2.9 times the measured one.", "The isomer shift is against Ru metal, from the density at the nucleus by a straight line that is fitted to the measured shifts of 11 sites. Four of those are complex ions, which we calculated in salts of our own choice. We haven't compared this nucleus's calculated couplings with measured ones.", "Spin–orbit coupling is left out, which can move the gradients at and beside Bi. In our tests it moved some heavy elements' by next to nothing, and Bi's in Bi₂Se₃ by over half.", "The gradients are those of the magnetic state, whose order, uneven filling of the orbitals or slight distortion can give a site a gradient or an asymmetry that the structure's symmetry forbids."], "caution": "The crystal's structure or ground state is in some doubt; see the notes after the results.", "structure": {"cell": {"a": 8.122, "b": 4.3, "c": 8.433, "beta": 113.03}, "sites": [["Y", "2e", 0.0367, 0.25, 0.2382], ["Y", "2e", 0.3328, 0.25, 0.9229], ["Y", "2e", 0.6793, 0.25, 0.4081], ["Ru", "2e", 0.0767, 0.25, 0.6021], ["Bi", "2e", 0.671, 0.25, 0.7952]], "relaxed_in": "r²SCAN+rVV10", "starting_structure": "a calculated one from the Alexandria database"}, "values": {"sites": {"Ru": {"isomer_shift_mm_per_s": 0.18, "quadrupole_coupling_mm_per_s": -0.46, "Vzz_1e21_V_per_m2": -5.91, "asymmetry": 0.39, "Vzz_axis": "along b", "contact_hyperfine_field_T": null}}}, "ground_state": {"method": "r²SCAN+rVV10", "program": "dft", "energy_above_hull_meV_per_atom": 88, "magnetic_order": "ferromagnetic", "kind_of_order_is_decided_in_this_method": false}, "notes_on_the_results": {"notes": ["At Ru the calculation gives a contact hyperfine field of −0.3 T, counted as positive along the crystal's net spin moment.", "By Löwdin's projections, Ru's d orbitals hold 7.55 electrons, and dxy + dx²−y² − (dxz + dyz)/2 − dz² is −0.04, with z along the axis of Vzz. These counts move charge from anions to cations, so they compare only between sites with like neighbours, and to about 0.03 electron. A positive imbalance makes Vzz more positive, but uneven p orbitals, which aren't counted, often outweigh it.", "The remaining notes are on the crystal's structure and ground state.", "The magnetic order is undecided, since a rougher run with opposed spins, which are slight within the atomic spheres, ended near or below parallel spins and wasn't followed up. DFT often gives a metal weak moments that the real one lacks, so this one's may not be real."]}, "run_times": {"this_property": ["r²SCAN+rVV10 single point with electric field gradients, 2 runs (10 atoms, spin-polarised): 1.9 min (1,440 k-points) and 6.7 min (704 k-points) on 16 vCPUs.", "r²SCAN+rVV10 single point (10 atoms, 336 k-points, spin-polarised): 95 s on 16 vCPUs (Intel Xeon).", "Together these used 2.7 vCPU-hours."]}}